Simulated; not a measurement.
{"formula": "Na2ZnGe", "space_group": "Cmcm", "property": "relaxed structure and formation energy", "method": {"name": "r²SCAN", "program": "dft", "known_error": "On alloys and other crystals with few anions or none in our tests, it missed measured formation enthalpies by 0.05 eV per atom and volumes by 1.5% on average. Its competing phases and elements may have used one too. Put on one zero, their energies agreed within 0.13 meV per atom in nine of ten, but about one magnetic run in fifty ended in another state."}, "notes": ["A learned potential took the relaxation's first steps, and DFT finished it. No distortion of lower symmetry was looked for, except any that an order of spins or orbitals brings, so the crystal may be unstable against one.", "The hull is built from a list of measured and predicted phases of these elements, in the same method. Most of those were relaxed by a learned potential and then loosely by DFT, which in a few left the potential's cell as it was.", "The states at the Fermi level are averaged over about 0.1 eV.", "The formation energy is relative to bcc Na, hcp Zn and diamond Ge."], "caution": "Some of these results are doubtful; see the notes after them.", "structure": {"cell": {"a": 9.146, "b": 7.387, "c": 5.43}, "sites": [["Na", "8g", 0.1743, 0.3579, 0.25], ["Zn", "4a", 0, 0, 0], ["Ge", "4c", 0, 0.7316, 0.25]], "relaxed_in": "r²SCAN", "before_relaxation": {"source": "a measured one from the Crystallography Open Database", "space_group": "Cmcm", "cell": {"a": 9.192, "b": 7.42, "c": 5.5}, "sites": [["Na", "8g", 0.1748, 0.3595, 0.25], ["Zn", "4a", 0, 0, 0], ["Ge", "4c", 0, 0.7314, 0.25]]}}, "values": {"formation_energy_eV_per_atom": -0.202, "energy_above_hull_meV_per_atom": 0, "cohesive_energy_eV_per_atom": 2.08, "band_gap_eV": 0.0, "states_at_fermi_level_per_eV_per_atom": 0.06, "unenhanced_sommerfeld_coefficient_mJ_per_K2_per_mol_of_atoms": 0.14, "density_g_per_cm3": 3.33, "volume_Å3_per_atom": 22.93, "magnetic_order": "none", "dimensions_of_bonding": 3, "is_polar": false, "nearest_neighbours_Å": {"Zn–Ge": 2.4, "Na–Ge": 3.12}, "neighbours": {"Na": "4 Ge (1 at 3.12, 1 at 3.19 and 2 at 3.22 Å), 5 Na (1 at 3.19, 2 at 3.43 and 2 at 3.44 Å) and 4 Zn (2 at 3.37 and 2 at 3.44 Å)", "Zn": "2 Ge at 2.40 Å (180° apart), 2 Zn at 2.72 Å and 8 Na (4 at 3.37 and 4 at 3.44 Å)", "Ge": "2 Zn at 2.40 Å (69° apart) and 8 Na (2 at 3.12, 2 at 3.19 and 4 at 3.22 Å)"}, "lowest_mixture_of_other_formulas": [{"formula": "Na6ZnGe2", "space_group": "C2/m", "share_of_atoms": 0.479, "formation_energy_eV_per_atom": -0.155, "structure_is_by_analogy": true}, {"formula": "NaGe", "space_group": "P2_1/c", "share_of_atoms": 0.287, "formation_energy_eV_per_atom": -0.212, "structure_is_from": "the Materials Project"}, {"formula": "Na3Zn16", "space_group": "P4/nnc", "share_of_atoms": 0.234, "formation_energy_eV_per_atom": -0.101, "structure_is_by_analogy": true}], "energy_above_that_mixture_meV_per_atom": -43}, "measured": ["Measured at 167 K: a = 9.192 Å, b = 7.420 Å and c = 5.500 Å (Cheviré and DiSalvo, Acta Crystallographica E, 2007; COD 2212047). The relaxed volume is 2.2% smaller. In the measured cell, the relaxed fractional coordinates put every atom within 0.02 Å of its measured place.", "Measured: volume 23.45 Å³/atom (167 K, diffraction)."], "notes_on_the_results": {"notes": ["Learned potentials relaxed some other structures of this formula and put them higher, and DFT didn't calculate them, so one may still be lower. The nearest is in space group P6_3/mmc, and is estimated to lie about 10 meV per atom higher.", "The relaxed crystal is itself among the listed phases, one from the Materials Project, and the Materials Project or the COD lists a sample in its space group.", "No moments survive from a start with parallel spins.", "It has no gap, as the valence and conduction bands overlap, by at least 0.22 eV."]}, "run_times": {"relaxation_and_ground_state": ["r²SCAN single point, 4 runs (8 atoms): from 8 s (48 k-points, spin-polarised) to 14 s (180 k-points, spin-polarised, light settings) on 4 vCPUs (AMD EPYC), summing to 43 s.", "r²SCAN relaxation (8 atoms, 200 k-points, 5 steps): 13 s on 16 vCPUs (AMD EPYC).", "r²SCAN single point with band energies, 2 runs (8 atoms, 240 k-points): 8 s (bands at 222 k-points) and 12 s (bands at 696 k-points) on 16 vCPUs (AMD EPYC).", "r²SCAN single point with band energies, 2 runs (8 atoms, 240 k-points): 10 s (bands at 7 k-points) and 11 s (bands at 18 k-points) on 4 vCPUs (AMD EPYC).", "Together these used 13 vCPU-minutes."]}}